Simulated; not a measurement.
{"material": "amorphous Si₇₉K₂₁ oxide", "nominal_atomic_percent": {"K": 7.82, "O": 62.76, "Si": 29.42}, "how_its_cells_were_made": "The learned potential PET-MAD-S 1.6 cooled 6 melts of about 102 atoms (starting temperature 4200 to 4400 K) at 93 to 97 K/ps, with its pressure corrected to DFT's, to 45% of their starting temperature, and then to 300 K in a few ps. VASP, in r²SCAN+rVV10 without spin, then relaxed each glass's atoms and volume at 0 K. Springs kept the hot anions from pairing. So fast a quench leaves more disorder than a real glass has, and the composition may really crystallise or unmix.", "cell": "Number 4 of 6. One cell's values scatter about the glass's.", "atoms_in_the_cell": {"K": 8, "O": 64, "Si": 30}, "structure": {"method": "A learned potential's quench, last relaxed in r²SCAN+rVV10 by our DFT code.", "cubic_cell_side_angstrom": 11.465, "positions_angstrom": {"K": [[3.66, 6.31, 4.11], [8.08, 3.27, 9.47], [10.11, 6.41, 7.47], [0.52, 8.15, 4.47], [7.0, 5.19, 2.47], [3.98, 6.29, 11.33], [9.31, 10.45, 1.59], [4.23, 10.19, 5.84]], "O": [[5.77, 7.67, 8.91], [0.97, 3.18, 8.17], [0.96, 5.93, 3.15], [8.01, 2.8, 2.71], [3.98, 2.24, 1.27], [11.33, 1.33, 6.59], [9.67, 2.75, 4.67], [6.36, 0.47, 6.88], [7.02, 6.03, 7.28], [7.27, 7.23, 0.46], [8.16, 7.39, 5.36], [10.26, 1.86, 8.98], [0.0, 5.5, 0.68], [2.71, 3.65, 6.09], [6.09, 5.72, 4.73], [1.75, 5.59, 7.44], [1.53, 10.6, 4.42], [7.87, 2.55, 6.8], [2.1, 9.66, 2.1], [0.23, 6.84, 9.88], [1.56, 10.79, 11.34], [6.1, 9.91, 10.08], [7.59, 8.0, 2.85], [6.39, 9.64, 1.19], [1.97, 1.28, 5.34], [8.22, 8.27, 9.71], [1.9, 8.2, 11.32], [8.53, 4.9, 5.56], [10.42, 1.91, 2.15], [3.97, 9.74, 0.15], [3.64, 0.11, 2.97], [0.82, 10.53, 6.76], [10.36, 10.68, 8.69], [10.17, 3.67, 7.1], [5.57, 5.12, 9.3], [1.26, 0.78, 2.31], [4.48, 1.71, 6.14], [3.14, 1.24, 10.45], [5.11, 7.28, 1.91], [7.2, 9.62, 7.73], [9.27, 5.93, 10.5], [1.0, 3.47, 1.98], [10.76, 0.04, 4.6], [6.41, 9.44, 4.81], [10.13, 4.46, 2.66], [6.5, 2.43, 4.88], [0.73, 1.79, 11.44], [3.68, 2.61, 3.82], [4.32, 6.23, 7.26], [1.18, 0.41, 9.05], [9.97, 7.81, 0.28], [8.84, 11.16, 6.37], [5.88, 1.29, 2.71], [2.73, 7.32, 9.0], [8.18, 0.49, 3.89], [8.09, 0.4, 8.82], [9.55, 0.34, 11.06], [2.5, 7.89, 6.26], [5.45, 0.46, 0.05], [5.16, 2.86, 10.41], [0.97, 9.21, 8.98], [3.34, 3.84, 8.71], [5.75, 3.01, 7.8], [9.08, 9.55, 4.28]], "Si": [[1.45, 7.93, 9.77], [5.48, 10.32, 0.04], [6.16, 2.05, 6.48], [2.41, 9.6, 0.52], [5.67, 6.27, 8.12], [7.67, 8.64, 4.39], [1.6, 0.74, 10.57], [9.22, 11.08, 4.81], [8.97, 3.41, 6.0], [0.67, 0.22, 5.56], [0.45, 10.6, 8.32], [0.23, 4.91, 2.23], [6.83, 8.88, 9.1], [10.74, 6.46, 11.14], [0.49, 1.99, 1.58], [4.9, 3.64, 8.99], [7.15, 1.71, 3.61], [4.29, 1.58, 2.73], [7.64, 11.16, 7.44], [6.45, 8.07, 1.71], [2.8, 6.87, 7.39], [9.59, 0.42, 9.51], [3.21, 2.28, 5.37], [9.61, 2.98, 3.06], [4.43, 1.69, 11.28], [2.18, 4.04, 7.57], [8.55, 7.36, 11.0], [2.09, 11.04, 3.0], [7.32, 6.01, 5.64], [11.08, 2.43, 7.7]]}}, "density": {"method": "The volume that VASP's r²SCAN+rVV10 gave after the learned potential's quench.", "known_error": "It was 4% from the measured density (root mean square) in 45 oxide glasses and dense films.", "g_per_cm3": 2.4}, "thermal_conductivity": {"method": "Calculated by the harmonic theory of Allen and Feldman, in r²SCAN+rVV10 without spin, by our plane-wave PAW DFT code. That relaxed the cell's atoms again at its volume, to 0.003 eV/Å, and found its force constants by perturbation theory, at 500 eV and Γ. They were interpolated to 4×4×4 wavevectors, with the long-ranged forces of the Born charges. A mode's diffusivity sums its couplings to the others by the heat flux, and we gave that sum's delta function a Gaussian's standard deviation of 1.4 meV, which is four spacings of the lower half of the modes. The modes have Bose–Einstein statistics, and the structure is frozen at every temperature. Anharmonicity, the long free paths of sound waves, any electrons' heat and a film's interfaces are left out.", "known_error": "It usually reads low, and it failed its check on films. For about 55 bulk oxide glasses at room temperature, it gave a median 0.8 of the measured value, and 0.65 to 1.1 for eight in ten. About a quarter of those were measured as diffusivities, which we multiplied by our own heat capacities. For 19 oxide and nitride films the median was 0.8 too, but that range was 0.5 to 1.6, and it predicted the changes between one laboratory's films no better than assuming none. In–Zn and In–Ga–Zn oxides read 0.45 to 0.75, and no oxide of Hf or Zr could be checked. Other temperatures are nearly unchecked, and the cold values can be much lower still, as Si₃N₄'s was at 100 K.", "at_300_k_w_per_m_k": 0.8, "along_x_y_and_z_at_300_k_w_per_m_k": [0.834, 0.784, 0.781], "by_temperature_w_per_m_k": {"100 K": 0.396, "150 K": 0.549, "200 K": 0.659, "250 K": 0.739, "300 K": 0.8, "400 K": 0.884, "500 K": 0.937, "600 K": 0.972}}, "dielectric_response": {"method": "Perturbation theory in r²SCAN+rVV10 by our DFT code, on a shifted 2×2×2 mesh, with the ions' part from the harmonic modes at Γ. One soft mode can dominate that part in a cell.", "known_error": "These weren't themselves checked against measurements. In 356 oxide cells both constants were a median 2% above those of a method in VASP, whose static constant erred by about 25% against measured oxides. That one was 1.6 to 1.8 times too high for five of nine films with much La or Zr, and only 0.4 to 0.6 of the four highest measured constants, those of Nb₂O₅, SrTa₂O₆, LaLuO₃ and a bismuth borate.", "electronic_dielectric_constant": 2.25, "static_dielectric_constant": 6.99, "mean_born_charges_e": {"K": 1.2, "O": -1.63, "Si": 3.16}}, "run_times": ["r²SCAN+rVV10 relaxation, perturbation theory with a field and Allen–Feldman sums in our DFT code (102 atoms): 385 s on 16 vCPUs (AMD EPYC)."]}